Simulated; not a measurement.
{"formula": "SrTa2O6", "space_group": "P-31m", "property": "Seebeck coefficient against doping and temperature", "of": {"carriers": "electrons"}, "method": {"name": "Boltzmann equation at a constant relaxation time, on r²SCAN's bands with spin–orbit coupling", "program": "The DFT code and BoltzTraP2 26.3.1", "known_error": "In our only tests with gaps over 1 eV in r²SCAN, on three oxides and TiCoSb, whose gaps reach 2.2 eV, it fell short of all 14 measured coefficients, typically by a third."}, "notes": ["BoltzTraP2 interpolated the bands from 86 k-points that symmetry leaves distinct, and misses further points near the edges by about 2 meV.", "Each mass is that of one parabolic band with as many electrons and the same conductivity or Seebeck coefficient.", "The values without an axis are for grains of all orientations side by side.", "While one sign of carrier conducts, the coefficient depends on how the relaxation time changes with energy, and not on its length. The second set of values has scattering in proportion to the density of states, which in doped crystals missed measurements by more, nearly always falling short, and sometimes had the wrong sign.", "Doping only moves the Fermi level in the static crystal's bands, which is crude at 10²¹ per cm³. Phonon drag and polarons are left out, and whether the crystal can be so doped or so heated isn't calculated.", "The remaining notes are on the crystal's structure and ground state.", "In a wide-gap oxide of Ti, V, Nb, Ta, Mo or W, the gap in r²SCAN is typically 0 to 15% below the measured edge of absorption, by our tests."], "caution": "Some of these results are doubtful; see the notes after them.", "structure": {"cell": {"a": 5.314, "c": 5.305}, "sites": [["Sr", "1a", 0, 0, 0], ["Ta", "2d", "1/3", "2/3", 0.5], ["O", "6k", 0.3817, 0, 0.2934]], "relaxed_in": "r²SCAN", "starting_structure": "a calculated one from the Alexandria database"}, "values": {"net_doping_per_cm3": [1e+18, 1e+19, 1e+20, 1e+21], "seebeck_coefficient_microvolt_per_K": {"300 K": [-678, -480, -287, -128], "600 K": [-805, -607, -410, -222], "900 K": [-867, -669, -471, -277]}, "seebeck_coefficient_with_scattering_by_density_of_states_microvolt_per_K": {"300 K": [-600, -402, -208, -34], "600 K": [-721, -523, -326, -136], "900 K": [-799, -600, -403, -211]}, "seebeck_coefficient_by_axis_microvolt_per_K": {"a": {"300 K": [-679, -481, -288, -129], "600 K": [-810, -612, -414, -227], "900 K": [-876, -678, -480, -286]}, "c": {"300 K": [-675, -477, -284, -122], "600 K": [-788, -590, -392, -202], "900 K": [-834, -635, -437, -240]}}, "conductivity_over_relaxation_time_1e18_per_ohm_m_s": {"300 K": [0.011, 0.11, 1.0, 7.3], "600 K": [0.0046, 0.046, 0.46, 4.0], "900 K": [0.003, 0.03, 0.29, 2.7]}, "conductivity_over_relaxation_time_by_axis_1e18_per_ohm_m_s": {"a": {"300 K": [0.012, 0.12, 1.2, 8.3], "600 K": [0.0054, 0.054, 0.53, 4.6], "900 K": [0.0035, 0.035, 0.35, 3.3]}, "c": {"300 K": [0.0078, 0.078, 0.74, 5.2], "600 K": [0.0032, 0.032, 0.31, 2.7], "900 K": [0.0018, 0.018, 0.18, 1.6]}}, "fermi_level_above_the_conduction_band_bottom_eV": {"300 K": [-0.14, -0.08, -0.02, 0.06], "600 K": [-0.37, -0.25, -0.13, -0.01], "900 K": [-0.63, -0.45, -0.27, -0.09]}, "conductivity_mass_in_electron_masses": {"300 K": [2.7, 2.7, 2.8, 3.9], "600 K": [6.1, 6.1, 6.2, 7.1], "900 K": [9.5, 9.5, 9.6, 10]}, "seebeck_mass_in_electron_masses": {"300 K": [4.2, 4.2, 4.2, 4.9], "600 K": [5.6, 5.6, 5.6, 5.8], "900 K": [6.0, 6.0, 6.0, 6.1]}, "highest_power_factor_over_relaxation_time_1e10_W_per_m_K2_s": {"300 K": 12, "600 K": 20, "900 K": 21}, "doping_at_that_power_factor_per_cm3": {"300 K": 6e+20, "600 K": 1e+21, "900 K": 1e+21}, "seebeck_coefficient_at_that_power_factor_microvolt_per_K": {"300 K": -156, "600 K": -222, "900 K": -277}, "gap_of_these_bands_eV": 4.9}, "ground_state": {"method": "r²SCAN", "program": "dft", "energy_above_hull_meV_per_atom": 36, "magnetic_order": "none"}, "notes_on_the_results": {"notes": ["The bands have a gap of 4.90 eV, against a gap of 4.95 eV without spin–orbit coupling.", "Within 0.3 eV of their bottom, the conduction bands have minima at M (3 valleys), at Γ (one valley, 0.13 eV higher) and at a point near k = (0.33, 0.33, 0.47) (2 valleys, 0.14 eV higher). Here k is in the reciprocal axes of the conventional cell. Valleys with a barrier of under 15 meV between them count as one.", "The highest power factor is sought among the dopings of 10¹⁷ to 10²¹ per cm³ that give the coefficient the carriers' own sign, and leave the Fermi level within 0.5 eV of the gap. At 600 and 900 K it is still rising at one of those limits.", "The remaining notes are on the crystal's structure and ground state.", "The crystal lies 36 meV per atom above another structure of this formula, a measured one (COD 1534928) in space group Pnma."]}, "run_times": {"this_property": ["r²SCAN+SOC single point with band energies, 2 runs (9 atoms, 81 k-points): 5 s (bands at 44 k-points) and 7 s (bands at 70 k-points) on 16 vCPUs (AMD EPYC).", "BoltzTraP2, band interpolation and Boltzmann transport (9 atoms, 13 bands, 86 irreducible k-points): 9 s on 4 vCPUs (AMD EPYC).", "BoltzTraP2, band interpolation and search for valleys (9 atoms, 13 bands, 86 irreducible k-points): 4 s on 4 vCPUs (AMD EPYC).", "Together these used 4.1 vCPU-minutes."]}}